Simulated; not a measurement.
{"property": "XPS core-level shifts at a defect", "host": "zinc-blende CdTe", "formula": "CdTe", "space_group": "F-43m", "defect": "As on a site of Te next to an interstitial H", "symbol": "As_Te–H_i(0)", "charge": 0, "series": ["Core-level shifts of As in zinc-blende CdTe", "Core-level shifts of the host's atoms around a guest on a site of Te next to an interstitial H in zinc-blende CdTe"], "method": "Every value is calculated by DFT, and not measured, in the plane-wave PAW program VASP 6.6.1. The cell has 216 sites, on a lattice from r²SCAN in our DFT code, with one mean-value k-point, a cutoff of 320 eV and the PAW files As_GW, Cd, H and Te_GW. The start is the lowest state of this charge in an earlier search of many sites, shapes and spins, in r²SCAN and HSE06. Its relaxation is in the meta-GGA r²SCAN, as a closed shell. That state's bonds, charges and core levels are used to choose at most three atoms, within 5.5 Å of the defect. On that structure, r²SCAN, the screened hybrid HSE06 and the GGA PBEsol give each one's binding energy as the difference of two total energies (ΔSCF), without and with a whole core hole. Its electron leaves the cell, the valence electrons relax, and the atoms and the other core electrons are held. The hole has no spin, and there is no spin–orbit coupling. Such an energy holds a constant of the PAW file, so only its shift is given, from a reference in the same supercell. Our own code aligns each cell with the perfect one by its far atoms' core levels, and takes out the potential of a charged defect's images, as Kumagai and Oba's point charges (Phys. Rev. B 89, 195205) in the crystal's calculated static permittivity. Bader charges are from critic2, with the smooth valence density summed in the whole density's basins, so they can differ from all-electron ones. The warm-ups start from neutral atoms' density, which in a charged cell draws a harmless warning from VASP's mixer (BRMIX).", "definitions": "A positive shift is to a higher binding energy. It's that between two peaks of one sample, with one Fermi level, in the limit of few defects. A defect that moves the Fermi level also moves all the peaks together, which isn't counted. A charged defect's own potential is counted, with no screening by free carriers or by a nearby defect of the other sign. The initial-state part is from the Kohn–Sham core level in the ground state, and the screening part is the rest, which is negative where the electrons screen the hole better than at the reference. The final state is the one that an SCF with a closed shell reached, and there are no satellites, widths or intensities. Few atoms lie beside a dilute defect, so a shift doesn't show that its peak could be seen. A small v is a vacancy.", "lab_check": "This method missed its lab check, whose mark was a mean miss of 25%. On 36 shifts of a host's atom with one or two known bonds changed, r²SCAN's mean miss was 0.63 eV, or 56% of the measured shifts' mean size (59% in HSE06 and 52% in PBEsol). Of the 34 that were measured at 0.3 eV or more, it gave 33 the right sign and 1 almost no shift, but it gave the smaller shift of Si–H in silicon the wrong sign. All are lines of O, C, Si, Ge or As, so no metal's line was checked, and none was measured at a lone defect in a bulk crystal. They are of the same bond at a surface, at an interface or in a film, where its strain, screening and charge differ. Our shift was too large in 13 of the 14 where our defect was charged (mostly O–H), and too small in 15 of the 22 where it was neutral. On 6 shifts between two forms of a guest, mostly in heavily doped or implanted samples, r²SCAN's mean miss was 2.55 eV (89%), with every sign right. Most of that miss is from two shifts in SiO₂ between forms of opposite charge, which it made about 2.5 times too large.", "known_error": "In our tests in r²SCAN, a cell about twice as large moved 35 shifts at 16 charged defects by a mean 0.02 eV (1.5% of their mean size) and at most 0.08, and 12 shifts at 6 neutral ones by a mean 0.04 eV (6%) and at most 0.15, at a deep defect in silicon. A cutoff of 600 eV with harder PAW files for the light elements moved 20 shifts by a mean 0.01 eV (0.7%). Like atoms' core levels in the perfect cells differ by up to 0.04 eV, and mostly by under 0.01, so a shift of under 0.1 eV means little. Searching 61 defects again, with three times the random moves, found a lower state at 7 of their 183 stable charges (4%).", "notes": ["H has no core level.", "This PAW file for As freezes the shallow 3d shell that holds the hole, which can put its shifts off, above all beside O or F. "], "lines": [{"line": "As 3d", "atom": "As1", "which": "the defect's own As", "neighbours_in_r²SCAN": "1 H at 1.54 Å and 3 Cd at 2.62 Å", "Bader_charge_in_r²SCAN_e": -0.25, "against": "the line of As_Te(-1) in the same crystal", "shift_eV": {"r²SCAN": 1.1, "HSE06": 1.12, "PBEsol": 0.92}, "agreement_between_methods": "The three methods agree on the sign. They span 0.20 eV, or 19% of their mean size.", "parts_in_r²SCAN_eV": {"initial_state": 0.84, "screening": 0.26}, "alignment_and_images_included_in_r²SCAN_eV": 0.19, "reference_sites_in_r²SCAN": [{"neighbours": "4 Cd at 2.59 Å", "Bader_charge_e": -0.69}]}, {"line": "Cd 3d", "atom": "Cd4", "which": "the Cd whose bonds the defect changes most, or one of several such, which is on or near a site of its own, 2.6 Å from the nearest part of the defect", "neighbours_in_r²SCAN": "1 As at 2.62 Å and 3 Te at 2.86 to 2.87 Å", "Bader_charge_in_r²SCAN_e": 0.58, "against": "the line of Cd in the perfect crystal", "shift_eV": {"r²SCAN": -0.19, "HSE06": -0.19, "PBEsol": -0.16}, "agreement_between_methods": "The three methods agree on the sign. They span 0.03 eV, or 17% of their mean size.", "parts_in_r²SCAN_eV": {"initial_state": -0.17, "screening": -0.02}, "alignment_and_images_included_in_r²SCAN_eV": -0.02, "reference_sites_in_r²SCAN": [{"neighbours": "4 Te at 2.84 Å", "Bader_charge_e": 0.6}]}, {"line": "Te 3d", "atom": "Te7", "which": "of the Te at and around the defect, the one with the largest initial-state shift, which is on or near a site of its own, 3.8 Å from the nearest part of the defect", "neighbours_in_r²SCAN": "4 Cd at 2.78 to 2.86 Å", "Bader_charge_in_r²SCAN_e": -0.59, "against": "the line of Te in the perfect crystal", "shift_eV": {"r²SCAN": 0.13, "HSE06": 0.14, "PBEsol": 0.12}, "agreement_between_methods": "The three methods agree on the sign. They span 0.02 eV, or 15% of their mean size.", "parts_in_r²SCAN_eV": {"initial_state": 0.13, "screening": 0.0}, "alignment_and_images_included_in_r²SCAN_eV": -0.02, "reference_sites_in_r²SCAN": [{"neighbours": "4 Cd at 2.84 Å", "Bader_charge_e": -0.6}]}], "structure_in_r²SCAN": {"shape": "One As lies 0.35 Å from a 4-fold site of Te, with 1 H at 1.54 Å and 3 Cd at 2.62 Å. One H lies between the sites, with 1 As at 1.54 Å and 1 Cd at 2.18 Å. Those two atoms are 1.54 Å apart.", "largest_force_eV_per_Å": 0.02, "triplet_above_the_closed_shell_at_this_structure_and_k_point_eV": 1.65, "nearest_and_most_shifted_atoms": {"columns": "atom, x, y and z (Å from the defect's middle), Bader charge (e), and initial-state shift (eV; As 3d, Cd 3d and Te 3d) from its own site in the perfect crystal, or for one of the defect's own atoms from its reference", "rows": ["As1 -0.444 -0.442 0.444 -0.25 +0.84", "H2 0.444 0.442 -0.444 -0.29 –", "Cd3 1.696 1.704 -1.701 +0.60 +0.37", "Cd4 -1.820 -1.814 -1.312 +0.58 -0.17", "Cd5 -1.819 1.316 1.814 +0.58 -0.17", "Cd6 1.310 -1.817 1.820 +0.58 -0.17", "Te7 3.071 -0.284 -3.075 -0.59 +0.13", "Te8 3.070 3.077 0.288 -0.59 +0.13", "Te9 -0.292 3.078 -3.074 -0.59 +0.13", "Te10 -0.242 -3.521 3.524 -0.60 -0.09", "Te11 -3.526 -0.233 3.521 -0.60 -0.09", "Te12 -3.527 -3.520 0.238 -0.60 -0.09", "Te13 3.013 -3.505 0.261 -0.60 -0.03", "Te14 3.014 -0.258 3.509 -0.60 -0.03", "Te15 -0.265 -3.505 -3.017 -0.60 -0.03", "Te16 -0.265 3.020 3.507 -0.60 -0.03"]}, "references": {"As_Te(-1)": "One As lies on a 4-fold site of Te, with 4 Cd at 2.59 Å."}, "primitive_cell_Å": ["3.2787 -3.2787 0.0000", "-3.2787 0.0000 -3.2787", "3.2787 3.2787 0.0000"], "supercell_matrix": [[-3, -6, -3], [-3, 0, 3], [-3, 0, -3]], "nearest_image_Å": 19.7}, "run_times": ["r²SCAN relaxation in VASP, with core levels and a triplet's single point, 2 runs (216 to 217 atoms): 1,800 to 3,301 s each on 16 vCPUs (AMD EPYC).", "r²SCAN relaxation of the perfect cell in VASP, with core levels (216 atoms): 1,719 s on 16 vCPUs (AMD EPYC).", "r²SCAN single point in VASP, and its Bader charges in critic2, 3 runs (216 to 217 atoms): 1,289 to 2,111 s each on 16 vCPUs (AMD EPYC).", "r²SCAN single points without a core hole and with each, in VASP, from a semilocal warm-up, 4 runs (216 to 217 atoms): 1,744 to 4,498 s each on 16 vCPUs (AMD EPYC, Intel Xeon).", "HSE06 single point without a core hole, in VASP, from a semilocal warm-up, 3 runs (216 to 217 atoms): 5,432 to 7,859 s each on 16 vCPUs (AMD EPYC, Intel Xeon).", "HSE06 single point with a core hole, in VASP, from a semilocal warm-up, 6 runs (216 to 217 atoms): 4,794 to 8,495 s each on 16 vCPUs (AMD EPYC).", "PBEsol single points without a core hole and with each, in VASP, from a semilocal warm-up, 4 runs (216 to 217 atoms): 1,203 to 3,045 s each on 16 vCPUs (AMD EPYC, Intel Xeon).", "PBEsol single point without a core hole, in VASP, from a semilocal warm-up (216 atoms): 646 s on 16 vCPUs (Intel Xeon)."]}